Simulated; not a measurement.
{"formula": "Ta5Nb4Al", "space_group": "C2/m", "property": "orbital make-up of the electronic states", "method": {"name": "r²SCAN, with Löwdin's projections of the states", "program": "our DFT code", "known_error": "In our tests on 61 crystals, our DFT code and VASP agreed within 0.05 eV on a centre and 1 point on a share nine times in ten, but another choice of orbitals often changes a share by 10 to 60% of itself, and typically moves a centre by 0.1 eV, or by 0.3 for an early metal's d and 0.7 for a metal's p."}, "notes": ["Our DFT code projects the states on free atoms' orbitals, made orthogonal by Löwdin's method, and our own script averages over energy, so counts and shares are approximate.", "A shell's centre is the mean energy of the middle 80% of its filled states, over all its element's atoms, and its marks are the means around their 10% and 90% points. Its count includes its share of the bonds, so a formally empty shell has one too.", "Energies are from the Fermi level, and states are counted down to −17 eV. A shell may have gaps between its marks, so its centre is a mean and needn't be a level. Weight in a distant band can pull a mark far out, and the centre too.", "Densities of states are of both spins, and are converged to about 5%, except beside narrow peaks and in dips. Those at the Fermi level are averaged over about 0.1 eV, so beside a steep edge they take in its tail.", "The rest of the states lies in shells that aren't named, such as most elements' outer s, or in no orbital, as between the atoms. Most metals' empty p shells aren't projected on, so their neighbours' counts and shares take in part of that weight.", "These states are calculated without spin–orbit coupling, which would split Ta 5d."], "values": {"filled_shells": {"Ta 5d": {"electrons_per_atom": 4.0, "centre_eV": -1.78, "lower_mark_eV": -3.7, "upper_mark_eV": -0.4}, "Nb 4d": {"electrons_per_atom": 4.3, "centre_eV": -1.72, "lower_mark_eV": -3.7, "upper_mark_eV": -0.4}, "Al 3p": {"electrons_per_atom": 2.4, "centre_eV": -2.72, "lower_mark_eV": -5.0, "upper_mark_eV": -0.6}}, "states_at_the_fermi_level_per_eV_per_atom": 0.97, "mean_states_per_eV_per_atom_in_ranges_from_the_fermi_level": {"−1.5 to 0 eV": 1.36, "−0.3 to 0 eV": 1.23, "0 to 0.3 eV": 0.78, "0 to 1.5 eV": 0.65}, "shares_at_the_fermi_level_percent": {"Ta 5d": 46, "Nb 4d": 37, "Al 3p": 3, "the rest": 14}, "states_at_the_fermi_level_per_eV_per_atom_of_its_element": {"Ta 5d": 0.9, "Nb 4d": 0.89, "Al 3p": 0.27}}, "structure": {"cell": {"a": 13.794, "b": 4.611, "c": 5.633, "beta": 97.38}, "sites": [["Ta", "2a", 0, 0, 0], ["Ta", "4i", 0.2026, 0, 0.9018], ["Ta", "4i", 0.4009, 0, 0.2829], ["Nb", "4i", 0.199, 0, 0.4006], ["Nb", "4i", 0.402, 0, 0.786], ["Al", "2c", 0, 0, 0.5]], "relaxed_in": "r²SCAN", "starting_structure": "a calculated one from the Alexandria database"}, "ground_state": {"method": "r²SCAN", "program": "our DFT code", "energy_above_hull_meV_per_atom": 56, "magnetic_order": "none"}, "notes_on_the_results": {"notes": ["Within 1.5 eV of the Fermi level the density of states, per eV and atom and averaged over about 0.1 eV, is highest (1.62) at −1.35 eV. It stays above half of that from −1.93 to +0.13 eV, which reaches beyond those 1.5 eV. Within 1.5 eV of the Fermi level it is lowest (0.45) at the upper end of that range."]}, "run_times": {"this_property": ["Our DFT code, r²SCAN single point with density of states (10 atoms, 448 k-points, 2,700-point k-mesh for the density of states): 61 s on 16 vCPUs (AMD EPYC)."]}}